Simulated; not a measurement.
{"formula": "Ag7TaS6", "space_group": "Pc", "property": "Bader charges", "method": {"name": "r²SCAN, with Bader's analysis of the density", "program": "our DFT code", "known_error": "In our tests on over 100 crystals, our DFT code's and VASP's mean charges of an element differed by 0.01 e in the median, and by about 0.3 e at most, in perchlorates, where our DFT code's match a calculation with all the electrons."}, "notes": ["Sites are numbered by element in the order of the structure's list, and are given only where an element's atoms differ by 0.05 e or more.", "A Bader charge is not an oxidation state: in a salt it's usually smaller, and in an alloy it also counts how the atoms share the space.", "Our own script averages the atoms' charges, and gives any maximum of the density on a bond between two like atoms of a non-metal or metalloid to those atoms.", "The values leave out spin–orbit coupling.", "The remaining notes are on the crystal's structure and ground state.", "r²SCAN puts Cu's and Ag's filled d levels too high, so such a compound's gap is typically 0.6 to 1.1 eV too narrow, and can close."], "caution": "The crystal's structure or ground state is in some doubt; see the notes after the results.", "structure": {"cell": {"a": 7.75, "b": 7.264, "c": 13.249, "beta": 126.58}, "sites": [["Ag", "2a", 0, 0.0147, 0], ["Ag", "2a", 0.0302, 0.4277, 0.9606], ["Ag", "2a", 0.2802, 0.4695, 0.7588], ["Ag", "2a", 0.4436, 0.1406, 0.9361], ["Ag", "2a", 0.6183, 0.2134, 0.7972], ["Ag", "2a", 0.8293, 0.344, 0.5662], ["Ag", "2a", 0.9599, 0.0347, 0.1987], ["Ta", "2a", 0.5727, 0.2479, 0.2615], ["S", "2a", 0.4624, 0.2341, 0.3892], ["S", "2a", 0.4212, 0.0115, 0.1198], ["S", "2a", 0.443, 0.4931, 0.6381], ["S", "2a", 0.8188, 0.273, 0.0325], ["S", "2a", 0.9391, 0.2471, 0.3629], ["S", "2a", 1.0669, 0.2691, 0.7964]], "relaxed_in": "r²SCAN", "starting_structure": "a measured one from the Crystallography Open Database"}, "values": {"mean_charges_e": {"Ag": 0.39, "Ta": 2.03, "S": -0.8}, "charges_of_unlike_sites_e": {"Ag1": 0.37, "Ag2": 0.42, "Ag3": 0.36, "Ag4": 0.43, "Ag5": 0.37, "Ag6": 0.39, "Ag7": 0.4, "S1": -0.84, "S2": -0.85, "S3": -0.82, "S4": -0.71, "S5": -0.84, "S6": -0.72}, "mean_basin_volumes_Å3": {"Ag": 19.9, "Ta": 13.7, "S": 24.4}}, "ground_state": {"method": "r²SCAN", "program": "our DFT code", "energy_above_hull_meV_per_atom": 8, "magnetic_order": "none"}, "notes_on_the_results": {"notes": ["The remaining notes are on the crystal's structure and ground state.", "The crystal's relaxation moved far from the starting structure.", "Learned potentials relaxed some other structures of this formula and put them higher, and DFT didn't calculate them, so one may still be lower."]}, "run_times": {"this_property": ["Our DFT code, r²SCAN single point with Bader charges (28 atoms, 72 k-points): 40 s on 16 vCPUs (AMD EPYC)."]}}